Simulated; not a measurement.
{"formula": "NaAuUSe3", "space_group": "Cmcm", "property": "magnetic ordering temperature, exchange couplings and magnons", "method": {"name": "r²SCAN+rVV10 fit to collinear orders' energies, with a classical Monte Carlo", "program": "The DFT code and UppASD 6.0.2", "known_error": "Our tests had too few crystals with such spins to give its error."}, "notes": ["These values belong to the calculated collinear order, which may well not be the real one, and another order would have others.", "The couplings are from the energies of collinear orders, with the relaxed crystal held. 12 runs were made, in cells of up to 24 atoms. The k-meshes have 32 to 80 points.", "The Curie–Weiss temperature is much rougher than an ordering temperature, and can have the wrong sign where couplings compete.", "With the same couplings, quantum spins S would have mean-field and Curie–Weiss temperatures (S + 1)/S times as large as these classical ones.", "The remaining notes are on the crystal's structure and ground state.", "A partly filled 5f shell has several states in r²SCAN, and a calculation can end in one that is up to 0.1 eV per atom above the lowest, with another gap and another ranking of the magnetic orders.", "The ground state's moments on uranium are the spins alone, without the orbital moments that spin–orbit coupling brings. The real moments on uranium, and their order, may be quite different, or they may vanish.", "r²SCAN puts the filled 5f levels of uranium too high and the empty ones too low, so the real gap may be much wider than r²SCAN's.", "With spin–orbit coupling a gap in r²SCAN+rVV10 is usually too narrow, so it needn't be nearer the real one than the gap without.", "r²SCAN+rVV10 can choose the wrong magnetic order, or give one to a crystal that really has none."], "caution": "Some of these results are doubtful; see the notes after them.", "values": {"neel_temperature_K": null}, "structure": {"cell": {"a": 4.083, "b": 13.608, "c": 10.685}, "sites": [["Na", "4c", 0, 0.2386, 0.25], ["Au", "4c", 0, 0.5345, 0.25], ["U", "4a", 0, 0, 0], ["Se", "4c", 0, 0.9111, 0.25], ["Se", "8f", 0, 0.3578, 0.5544]], "relaxed_in": "r²SCAN+rVV10", "starting_structure": "a calculated one from the Open Quantum Materials Database"}, "ground_state": {"method": "r²SCAN+rVV10", "program": "dft", "energy_above_hull_meV_per_atom": 43, "magnetic_order": "antiferromagnetic", "kind_of_order_is_decided_in_this_method": false}, "notes_on_the_results": {"notes": ["Those differ slightly, which adds to the error of any difference between the runs, and can by itself fail a check.", "The fit is too poor for any of the figures below to be given as a value. Such a misfit comes from couplings of more than two spins, from orbitals that are filled differently in different orders, or from longer couplings than could be fitted.", "They are fitted to E = −Σ J e·e over pairs of unit vectors, so a positive J favours parallel spins. There are 4 couplings, out to 7.1 Å, which take in those of longer bonds. Of the couplings, 1 is too small to tell from none, and taken as none. The model lacks a coupling between spins two steps apart along a row of neighbours, at 8.2 Å, which no order in a merely doubled cell can show. The fit misses the energies by 16 meV per spin, where those energies span 130 meV per spin. The spins are U 2.0 μB, by the orders' net moments. Spin–orbit coupling is left out, and the functional describes the f moments of U badly, so what follows may be far from the truth.", "The chief couplings in meV, each with the first atom's number of such neighbours: U–U −26.5 (2 at 4.08 Å), +29.7 (2 at 5.34 Å), +13.2 (4 at 6.72 Å).", "All of one atom's couplings add up to: U +59.3 meV.", "Cooled in UppASD, the model ends in a spiral or canted state, 0.24 meV per spin below this order. That gain is 0.8% of the cooled state's energy. In that state the U–U pairs at 4.08 Å that are parallel in this order have a mean cosine of −1.00, and the U–U pairs at 6.72 Å that are parallel in this order have a mean cosine of −1.00. The gain is under twice what the fit misses its own energies by, so it doesn't show which state is really lower.", "In a classical Monte Carlo (UppASD) the cooled state orders at 14 K, against 231 K in mean field. That state isn't the collinear order that was calculated, but is nearly level with it and has no net moment either. In one direction its order has next to no stiffness, since its layers or chains are hardly coupled or since couplings cancel, and a lone layer or chain of such spins never quite orders. So the Monte Carlo's figure is only an estimate: the temperature at which the order spreads across the finite sample that was simulated, or across one of its layers. Whether and where the real crystal orders would depend on its anisotropy and on quantum fluctuations, which are left out. Couplings that oppose this order cancel 47% of those that favour it. The Monte Carlo's figure is sensitive to errors in that share. The Curie–Weiss temperature is +229 K for these classical spins.", "The remaining notes are on the crystal's structure and ground state.", "The magnetic order is undecided, since the lowest states are too close to rank with confidence.", "The gap depends on the order: in r²SCAN+rVV10 and on the same k-points, another state, with a net moment of 2.0 μB per formula unit, has a gap that is 0.06 eV narrower."]}, "run_times": {"this_property": ["r²SCAN+rVV10 single point, 8 runs (24 atoms, spin-polarised): from 27 s to 91 s (both of those: 32 k-points) on 16 vCPUs (Intel Xeon), summing to 7.0 min.", "r²SCAN+rVV10 single point (12 atoms, 80 k-points, spin-polarised): 75 s on 4 vCPUs (Intel Xeon).", "r²SCAN+rVV10 single point, 3 runs (spin-polarised): from 47 s (12 atoms, 80 k-points) to 67 s (24 atoms, 40 k-points) on 16 vCPUs, summing to 3.0 min.", "UppASD, classical Heisenberg Monte Carlo temperature scan with the model's ground state (4 spins and 16 couplings per cell, supercells of some thousands of spins): 78 s on 16 vCPUs (AMD EPYC).", "Together these used 3.1 vCPU-hours."]}}